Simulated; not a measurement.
{"formula": "Ti4NiAg", "space_group": "P4/mmm", "property": "Bader charges", "method": {"name": "r²SCAN, with Bader's analysis of the density", "program": "our DFT code", "known_error": "In our tests on over 100 crystals, our DFT code's and VASP's mean charges of an element differed by 0.01 e in the median, and by about 0.3 e at most, in perchlorates, where our DFT code's match a calculation with all the electrons."}, "notes": ["Sites are numbered by element in the order of the structure's list, and are given only where an element's atoms differ by 0.05 e or more.", "A Bader charge is not an oxidation state: in a salt it's usually smaller, and in an alloy it also counts how the atoms share the space.", "Our own script averages the atoms' charges, and gives any maximum of the density on a bond between two like atoms of a non-metal or metalloid to those atoms.", "Electrons between the atoms, as in an electride, count as an atom's unless the density has a maximum there."], "caution": "The crystal's structure or ground state is in some doubt; see the notes after the results.", "structure": {"cell": {"a": 2.965, "c": 10.784}, "sites": [["Ti", "2g", 0, 0, 0.3137], ["Ti", "2h", 0.5, 0.5, 0.143], ["Ni", "1a", 0, 0, 0], ["Ag", "1d", 0.5, 0.5, 0.5]], "relaxed_in": "r²SCAN", "starting_structure": "a calculated one, made by putting other elements into a structure from the Materials Project or the Crystallography Open Database and relaxing it with the learned potential PET-OMat"}, "values": {"mean_charges_e": {"Ti": 0.61, "Ni": -1.44, "Ag": -1.01}, "charges_of_unlike_sites_e": {"Ti1": 0.37, "Ti2": 0.86}, "mean_basin_volumes_Å3": {"Ti": 13.8, "Ni": 17.7, "Ag": 22.0}}, "ground_state": {"method": "r²SCAN", "program": "our DFT code", "energy_above_hull_meV_per_atom": 0, "magnetic_order": "antiferromagnetic", "kind_of_order_is_decided_in_this_method": false}, "notes_on_the_results": {"notes": ["The remaining notes are on the crystal's structure and ground state.", "The magnetic order is undecided, since the lowest states are too close to rank with confidence. Only some starts reach its moments, and DFT often gives such a metal moments that the real one lacks, so this one's may not be real."]}, "run_times": {"this_property": ["Our DFT code, r²SCAN single point with Bader charges (12 atoms, 432 k-points, spin-polarised): 25 s on 16 vCPUs (AMD EPYC)."]}}